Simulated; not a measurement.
{"formula": "Sc3MgCo2", "space_group": "P4/mmm", "property": "orbital make-up of the electronic states", "method": {"name": "r²SCAN, with Löwdin's projections of the states", "program": "our DFT code", "known_error": "In our tests on 61 crystals, our DFT code and VASP agreed within 0.05 eV on a centre and 1 point on a share nine times in ten, but another choice of orbitals often changes a share by 10 to 60% of itself, and typically moves a centre by 0.1 eV, or by 0.3 for an early metal's d and 0.7 for a metal's p."}, "notes": ["Our DFT code projects the states on free atoms' orbitals, made orthogonal by Löwdin's method, and our own script averages over energy, so counts and shares are approximate.", "A shell's centre is the mean energy of the middle 80% of its filled states, over all its element's atoms, and its marks are the means around their 10% and 90% points. Its count includes its share of the bonds, so a formally empty shell has one too.", "Energies are from the Fermi level, and states are counted down to −12 eV, or −17 for Sc 3d. A shell may have gaps between its marks, so its centre is a mean and needn't be a level. Weight in a distant band can pull a mark far out, and the centre too.", "Densities of states are of both spins, and are converged to about 5%, except beside narrow peaks and in dips. Those at the Fermi level are averaged over about 0.1 eV, so beside a steep edge they take in its tail.", "The rest of the states lies in shells that aren't named, such as most elements' outer s, or in no orbital, as between the atoms. Most metals' empty p shells aren't projected on, so their neighbours' counts and shares take in part of that weight.", "The d shell of Sc is wide enough to take in part of the neighbours' states, so its weight in the filled states and at the Fermi level can be too high.", "The remaining notes are on the crystal's structure and ground state.", "r²SCAN can give a metal moments that are too large, or that the real one lacks, and can choose the wrong order."], "values": {"filled_shells": {"Sc 3d": {"electrons_per_atom": 2.0, "centre_eV": -1.59, "lower_mark_eV": -3.2, "upper_mark_eV": -0.4}, "Co 3d": {"electrons_per_atom": 7.9, "centre_eV": -1.91, "lower_mark_eV": -3.0, "upper_mark_eV": -0.9}}, "states_at_the_fermi_level_per_eV_per_atom": 0.34, "mean_states_per_eV_per_atom_in_ranges_from_the_fermi_level": {"−1.5 to 0 eV": 1.09, "−0.3 to 0 eV": 0.45, "0 to 0.3 eV": 0.31, "0 to 1.5 eV": 0.64}, "shares_at_the_fermi_level_percent": {"Sc 3d": 54, "Co 3d": 10, "the rest": 35}, "states_at_the_fermi_level_per_eV_per_atom_of_its_element": {"Sc 3d": 0.37, "Co 3d": 0.11}}, "structure": {"cell": {"a": 3.174, "c": 10.942}, "sites": [["Sc", "1a", 0, 0, 0], ["Sc", "2g", 0, 0, 0.2819], ["Mg", "1d", 0.5, 0.5, 0.5], ["Co", "2h", 0.5, 0.5, 0.1486]], "relaxed_in": "r²SCAN", "starting_structure": "a calculated one, made by putting other elements into a structure from the Materials Project or the Crystallography Open Database and relaxing it with the learned potential PET-OMat"}, "ground_state": {"method": "r²SCAN", "program": "our DFT code", "energy_above_hull_meV_per_atom": 0, "magnetic_order": "ferromagnetic"}, "notes_on_the_results": {"notes": ["Within 1.5 eV of the Fermi level the density of states, per eV and atom and averaged over about 0.1 eV, is highest (1.79) at −0.95 eV. Within 1.5 eV of the Fermi level it is lowest (0.30) at +0.25 eV."]}, "run_times": {"this_property": ["Our DFT code, r²SCAN single point with density of states (6 atoms, 484 k-points, 2,646-point k-mesh for the density of states, spin-polarised): 22 s on 16 vCPUs (AMD EPYC)."]}}